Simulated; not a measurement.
{"formula": "Cu2SBr2", "space_group": "C2/m", "property": "optical response and colour of a metal", "method": {"name": "r²SCAN", "program": "dft", "known_error": "In our tests on 21 metals, its reflectance near 633 nm missed the measured one by 4 percentage points in the median, but by 19 to 28 in copper, TiN and AuAl₂, and in an earlier test by 38 in VN."}, "notes": ["The spectrum is that of independent particles, without local fields or spin–orbit coupling. The free electrons' damping isn't calculated, but taken as 0.1 eV. The transitions between bands are smeared by 0.1 eV, and their lifetimes, which would smooth peaks and dips, are left out.", "A reflectance is a flat surface's at normal incidence, and the colour is that of its mirror reflection in daylight. They and ε are means over polarisations. The film is free-standing and has that mean ε, and the sunlight is AM1.5G. The sphere is far smaller than the wavelength, and a value for a range is a mean over photon energy. The dip is the lowest clear local minimum from 390 to 750 nm, and its place is only rough.", "r²SCAN puts the filled d bands of Cu too high, so any transitions from them begin too low, in a true metal by some tenths of an eV.", "The lowest plasmon is taken as the first energy at which ε₁ rises through zero with an ε₂ under 2, or under 5 if that zero is sharp. The strongest peak of energy loss can lie far higher. Over 8 eV ε₁ often grazes zero, so the plasmon can be many eV wide, and another zero could have counted. Its energy hasn't been tested against measurement.", "The remaining notes are on the crystal's structure and ground state.", "r²SCAN binds monovalent Cu in halides too weakly against divalent Cu and the metal, by 0.3 to 0.5 eV for each Cu atom in our tests against measurement. So it makes the real CuCl, CuBr and CuI unstable, and halides with less Cu too stable."], "structure": {"cell": {"a": 14.671, "b": 3.965, "c": 10.853, "beta": 131.63}, "sites": [["Cu", "4i", 0.0281, 0, 0.2887], ["Cu", "4i", 0.253, 0, 0.2326], ["S", "4i", 0.0647, 0, 0.1244], ["Br", "4i", 0.1811, 0, 0.8168], ["Br", "4i", 0.3792, 0, 0.5382]], "relaxed_in": "r²SCAN", "starting_structure": "a calculated one from the Alexandria database"}, "values": {"unscreened_plasma_energy_of_free_electrons_eV": 1.47, "least_unscreened_plasma_energy_over_polarisations_eV": 1.11, "polarisation_of_plasmon_and_onset": "in the direction in which the crystal conducts best", "lowest_plasmon_eV": 16.95, "interband_onset_eV": null, "reflectance_percent": {"450 nm": 14, "550 nm": 9, "633 nm": 10, "650 nm": 10}, "permittivity_at_633_nm": {"ε1": 2.6, "ε2": 1.5}, "dip_in_reflectance": {"wavelength_nm": 720, "reflectance_percent": 9}, "interband_ε2": {"0.5 eV": 18, "0.75 eV": 15, "1 eV": 7.8, "1.25 eV": 5.3, "1.5 eV": 1.5, "2 eV": 1.4, "3 eV": 2.0, "5 eV": 2.3}, "colour_CIELAB": {"L*": 38, "a*": 4, "b*": -10, "C*": 11}, "sunlight_absorbed_by_an_opaque_piece_percent": 77, "daylight_through_a_10_nm_film_percent": 87, "width_of_hyperbolic_range_eV": 0.16, "absorption_of_a_small_sphere_in_water_um2_per_um3": {"400 to 700 nm": 7.3, "700 to 1350 nm": 16}, "mean_interband_ε2_from_800_to_2500_nm": 9.1}, "ground_state": {"method": "r²SCAN", "program": "dft", "energy_above_hull_meV_per_atom": 56, "magnetic_order": "none"}, "notes_on_the_results": {"notes": ["The free electrons' plasma energy is 1.47 eV (1.8 along b, 1.4 at 7° from a and 1.1 nearly perpendicular to the ab plane). The plasmon is given for light polarised in the direction in which the crystal conducts best. That polarisation's ε₁ first rises through zero at 0.77 eV, but with an ε₂ of 2.5 that is too damped to count as a plasmon. With such a loss a zero counts only if its width is under a fifth of its energy, and this one's width is 0.33 eV. The lowest zero that is sharp, or has little loss, is the plasmon at 16.95 eV.", "Up to 8 eV, the mean ε₂ of the transitions between bands has local peaks of 18 at 0.5 eV and 2.6 at 3.6 eV. For light polarised in the direction in which the crystal conducts best, the ε₂ of the transitions between bands is already over 1 at 0.3 eV, the lowest energy that is looked at, so no onset is given. But it falls under 1 higher up. Counting only energies below 5 eV, it stays there longest from 1.48 eV, and that stretch ends at 3.15 eV. A clear window, in which it stays under 1 just above the plasmon, is looked for only where the plasmon lies under 5 eV.", "At 633 nm, depending on the polarisation, the reflectance runs from 8 to 12%, a contrast of 4 points.", "Between 0.5 and 5 eV, a small sphere of it in water absorbs with its most prominent peak at 1.42 eV, where its cross-section for each volume is 34 μm² per μm³ and ε is −3.2 + 2.7i for the polarisation that absorbs most. The sphere's plasmon needs ε₁ near −3.5 and a small ε₂.", "From 1.31 eV to 1.47 eV the crystal is hyperbolic: ε₁ is negative for one polarisation and positive for another, and in both larger in size than ε₂. The loss matters least at 1.40 eV, where ε is −3.6 + 3.0i nearly perpendicular to the ab plane and 1.9 + 1.3i along b. Its lower end is set by the negative ε₁, and just beyond it ε is −5.6 + 5.8i nearly perpendicular to the ab plane. Its upper end is set by the negative ε₁, and just beyond it ε is −2.0 + 2.0i at 54° from c."]}, "run_times": {"this_property": ["r²SCAN single point with independent-particle optics (10 atoms, 300 k-points, 126 bands, k·p interpolation between the k-points): 51 s on 16 vCPUs (Intel Xeon)."]}}